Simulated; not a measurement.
{"formula": "NaUO(PO4)", "space_group": "C2/c", "property": "orbital make-up of the electronic states", "method": {"name": "r²SCAN+U (U = 1 eV on uranium), with Löwdin's projections of the states", "program": "dft", "known_error": "We haven't tested it with a U on an f shell, and without a U another choice of orbitals often changes a share by 10 to 60% of itself, and typically moves a centre by 0.1 eV, or by 0.3 for an early metal's d and 0.7 for a metal's p."}, "notes": ["The DFT code projects the states on free atoms' orbitals, made orthogonal by Löwdin's method, and our own script averages over energy, so counts and shares are approximate.", "A shell's centre is the mean energy of the middle 80% of its filled states, over all its element's atoms, and its marks are the means around their 10% and 90% points. Its count includes its share of the bonds, so a formally empty shell has one too.", "What a shell has below the lowest energy that is counted, as in the 2s bands of N, O and F, is left out, so its count can be short.", "Energies are from the valence-band top, and states are counted down to −12 eV. A shell may have gaps between its marks, so its centre is a mean and needn't be a level. Weight in a distant band can pull a mark far out, and the centre too.", "The U lowers the filled states of the shell that it acts on and raises the empty ones, so these figures depend on its size.", "In reality the 5f states of U are much changed by spin–orbit coupling and by correlation, which are left out, so their figures are only a rough guide.", "The shares of the highest filled and the lowest empty state are means over any states that are degenerate with them. Those within 0.3 eV can differ, since a flatter band nearby can outweigh that state.", "The rest of the states lies in shells that aren't named, such as most elements' outer s, or in no orbital, as between the atoms. Most metals' empty p shells aren't projected on, so their neighbours' counts and shares take in part of that weight.", "The d shell of U is wide enough to take in part of the neighbours' states, so its weight in the filled states can be too high.", "The remaining notes are on the crystal's structure and ground state.", "The ground state's moments on uranium are the spins alone, without the orbital moments that spin–orbit coupling brings. The real moments on uranium, and their order, may be quite different, or they may vanish.", "In our tests on UO₂, CeO₂ and CeF₃, the gap in r²SCAN+U was about 1 to 3 eV too narrow (against the measured gaps in Chen and Kaltsoyannis, J. Phys. Chem. C 126, 11426, 2022; Lukens et al., Chemical Science, 2023; and Itoh et al., Journal of Luminescence, 2009).", "With spin–orbit coupling a gap in r²SCAN+U is usually too narrow, so it needn't be nearer the real one than the gap without.", "r²SCAN+U can choose the wrong magnetic order, or give one to a crystal that really has none."], "caution": "The crystal's structure or ground state is in some doubt; see the notes after the results.", "structure": {"cell": {"a": 7.195, "b": 9.074, "c": 7.839, "beta": 112.95}, "sites": [["Na", "4e", 0, 0.3384, 0.25], ["U", "4a", 0, 0, 0], ["P", "4e", 0, 0.6703, 0.25], ["O", "4e", 0, 0.0889, 0.25], ["O", "8f", 0.0939, 0.2312, 0.6435], ["O", "8f", 0.1608, 0.4317, 0.8876]], "relaxed_in": "r²SCAN+U (U = 1 eV on uranium)", "starting_structure": "a calculated one from the Alexandria database"}, "values": {"filled_shells": {"U 6d": {"electrons_per_atom": 1.4, "centre_eV": -5.36, "lower_mark_eV": -8.3, "upper_mark_eV": -3.5}, "U 5f": {"electrons_per_atom": 2.8, "centre_eV": -0.98, "lower_mark_eV": -4.4, "upper_mark_eV": 0.0}, "P 3p": {"electrons_per_atom": 1.0, "centre_eV": -7.22, "lower_mark_eV": -7.7, "upper_mark_eV": -5.5}, "O 2p": {"electrons_per_atom": 4.9, "centre_eV": -4.66, "lower_mark_eV": -7.7, "upper_mark_eV": -2.9}}, "shares_within_0.3_eV_of_the_valence_band_top_percent": {"U 5f": 95, "O 2p": 3, "the rest": 1}, "shares_within_0.3_eV_of_the_conduction_band_bottom_percent": {"U 5f": 90, "O 2p": 5, "U 6d": 2, "the rest": 3}, "shares_of_the_highest_filled_state_percent": {"U 5f": 95, "O 2p": 4, "the rest": 1}, "shares_of_the_lowest_empty_state_percent": {"U 5f": 90, "O 2p": 5, "the rest": 5}}, "ground_state": {"method": "r²SCAN+U", "program": "dft", "energy_above_hull_meV_per_atom": 31, "magnetic_order": "antiferromagnetic"}, "notes_on_the_results": {"notes": ["The remaining notes are on the crystal's structure and ground state.", "The electrons with a U may settle in several states, and this is the lowest that a search found in this cell."]}, "run_times": {"this_property": ["r²SCAN+U single point with density of states (16 atoms, 100 k-points, 968-point k-mesh for the density of states, spin-polarised): 3.3 min on 16 vCPUs (Intel Xeon)."]}}